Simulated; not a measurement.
{"formula": "Eu3Rh2B2N3", "space_group": "I4/mmm", "property": "magnetic ground state among collinear orders", "method": {"name": "r²SCAN", "program": "dft", "known_error": "On compounds whose moments are Eu's in our tests, it told rightly whether a magnet has a net moment or is an antiferromagnet in 40 of 65, gave a net moment to 25 of the 51 antiferromagnets, and gave moments to all 6 that have no magnetic order. Its competing phases and elements may have used any of our builds. Put on one zero, their energies agreed within 0.13 meV per atom in nine of ten, but about one magnetic run in fifty ended in another state."}, "notes": ["The moments are spins alone, and a site's is that within a sphere whose radius is about 0.4 of its atom's shortest bond.", "A label such as Eu1 counts that element's sites, in the structure's order.", "The polarisation is averaged over about 0.1 eV.", "Eu's filled 4f levels lie too high, and can add states of one spin at the Fermi level, so the polarisation may be far too large.", "r²SCAN puts Eu's filled 4f levels too high, which narrows the gap of a compound of divalent Eu or closes it, and its volume can be 5% too small. It also binds trivalent Eu too weakly, by about 0.6 eV for each Eu atom beyond its usual error, in our test against measurement.", "r²SCAN can give a metal moments that are too large, or that the real one lacks, and can choose the wrong order."], "caution": "Some of these results are doubtful; see the notes after them.", "values": {"magnetic_order": "ferromagnetic", "kind_of_order_is_decided_in_this_method": true, "net_moment_μB_per_formula_unit": 19.32, "magnetisation_T": 1.6, "site_moments_μB": {"Eu1": 6.34, "Eu2": 6.39, "Rh": -0.08, "N1": -0.32, "N2": -0.08}, "spin_polarisation_at_fermi_level_percent": 86, "list_of_orders": [{"order": "parallel spins", "energy_meV_per_magnetic_atom": 0}, {"order": "spins opposed in none of the Eu1–Eu2 pairs at 3.60 Å, none of the Eu2–Eu2 pairs at 4.92 Å, none of the Eu1–Eu1 pairs at 5.26 Å, none of the Eu2–Eu2 pairs at 5.26 Å and all at 5.87 Å", "energy_meV_per_magnetic_atom": 15.5}, {"order": "spins opposed in 1/4 of the Eu1–Eu2 pairs at 3.60 Å, none of the Eu2–Eu2 pairs at 4.92 Å, half of the Eu1–Eu1 pairs at 5.26 Å, half of the Eu2–Eu2 pairs at 5.26 Å and 1/4 at 5.87 Å", "energy_meV_per_magnetic_atom": 25}, {"order": "spins opposed in half of the Eu1–Eu2 pairs at 3.60 Å, all of the Eu2–Eu2 pairs at 4.92 Å, all of the Eu1–Eu1 pairs at 5.26 Å, all of the Eu2–Eu2 pairs at 5.26 Å and half at 5.87 Å", "energy_meV_per_magnetic_atom": 36}]}, "structure": {"cell": {"a": 3.72, "c": 20.344}, "sites": [["Eu", "2a", 0, 0, 0], ["Eu", "4e", 0, 0, 0.379], ["Rh", "4d", 0, 0.5, 0.25], ["B", "4e", 0, 0, 0.1913], ["N", "2b", 0, 0, 0.5], ["N", "4e", 0, 0, 0.1215]], "relaxed_in": "r²SCAN", "starting_structure": "a calculated one, made by putting other elements into a structure from the Materials Project or the Crystallography Open Database and relaxing it with the learned potential PET-OMat"}, "ground_state": {"method": "r²SCAN", "program": "dft", "energy_above_hull_meV_per_atom": 12}, "notes_on_the_results": {"notes": ["By their coarse meshes of k-points, the list's energies can be several meV off.", "Its Eu has a moment of about 6 μB, which marks it as trivalent, or nearly so. The real trivalent ion has no moment in its ground state, since its orbital moment, which is left out here, cancels its spin. r²SCAN also puts its one empty majority-spin 4f level at or just above the Fermi level, which closes any real gap or makes it far too narrow.", "The pairs that N bridges at over 140° are Eu–N–Eu at 4.92 Å (180°) and 5.26 Å (180°).", "This is the lowest state found from 11 collinear starts. The list's distances and energies, per Eu, are from rougher runs with fewer k-points, on the structure relaxed from parallel spins. With the two compared states relaxed and with the full k-points, the best other state lies 16.0 meV per Eu higher. The list leaves out further states, from +30 up."]}}